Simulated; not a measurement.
{"formula": "Ca2Ti3O8", "space_group": "C2/m", "property": "point defect", "of": {"defect": "Li on Ca's site"}, "method": {"name": "DD-RSH-CAM supercell at one k-point, with the atoms held where r²SCAN left them after a search in PBEsol, and corrected for its size", "program": "VASP 6.6.1, with our DFT code for the band gap and the permittivities, and pydefect 0.10.1 for the correction", "known_error": "Four deep acceptors' levels were 0.4 to 1.2 eV deeper than measured."}, "notes": ["Charges from +3 to −1 were calculated, in a supercell of 78 atoms whose images lie 10.1 Å apart. There, at one mean-value k-point, away from Γ, VASP relaxed 16 defect structures with PBEsol, and then, with r²SCAN, the best at each charge that the defect held. A relaxation stops, often at its first step in the second functional, once it is predicted to gain under 4 meV more in the first or 8 meV in the second, and that gain is counted. One that runs out of steps may have up to 50 meV left. The size correction (after Kumagai and Oba) uses a static permittivity of 11 to 65 by axis.", "VASP then ran DD-RSH-CAM on six of the defect's structures and on the perfect cell, with the atoms held. Those are the states that were stable in r²SCAN or might become so, and the hybrid hasn't tested any other charge. The valence-band top is the perfect cell's highest level, moved by r²SCAN's step from its k-point to the true top, and the gap of 5.9 eV is DD-RSH-CAM's by our DFT code. DD-RSH-CAM's share of exact exchange falls from 100% at short range to 22% at long range, which is the inverse of the crystal's electronic permittivity, and is half way between at 0.3 Å. Where a band edge is made of d levels whose shell isn't full, DD-RSH-CAM's gap can be far too wide: by 1 to 3 eV in the monoxides from MnO to NiO (Liu et al., 2020, J. Phys.: Condens. Matter 32, 015502). In our tests it is 0.7 eV too wide in TiO₂, whose shell is empty, and in LiCoO₂, whose cobalt has no moment, it is 6.5 eV where HSE06 gives 4.2.", "The remaining notes are on the crystal's structure and ground state.", "In a wide-gap oxide of Ti, V, Nb, Ta, Mo or W, the gap in r²SCAN is typically 0 to 15% below the measured edge of absorption, by our tests."], "caution": "Some of these results are doubtful; see the notes after them.", "values": {"stable_charges": null, "transition_levels": null}, "structure": {"cell": {"a": 11.134, "b": 6.07, "c": 5.05, "beta": 110.51}, "sites": [["Ca", "4i", 0.2747, 0, 0.8382], ["Ti", "2a", 0, 0, 0], ["Ti", "4h", 0, 0.2662, 0.5], ["O", "4i", 0.0994, 0, 0.4054], ["O", "4i", 0.3965, 0, 0.548], ["O", "8j", 0.1037, 0.2201, 0.8933]], "relaxed_in": "r²SCAN", "starting_structure": "a calculated one from the Materials Project"}, "ground_state": {"method": "r²SCAN", "program": "our DFT code", "energy_above_hull_meV_per_atom": 9, "magnetic_order": "none"}, "notes_on_the_results": {"notes": ["Its levels in DD-RSH-CAM aren't settled, since not every run finished soundly.", "Counting from the valence-band top, the study from r²SCAN's energies, in HSE06's gap of 4.4 eV, has (+2/+1) at 0.82 eV; (+1/−1) at 1.02 eV. That puts (+2/+1) 3.60 eV and (+1/−1) 3.40 eV below HSE06's conduction-band bottom.", "These further numbers aren't settled. By DD-RSH-CAM's own states, at +2, +1, 0 and −1, the metastable (0/−1) lies 1.66 eV above the valence-band top, (+2/+1) lies 1.70 eV above the valence-band top and (+1/−1) lies 2.00 eV above the valence-band top."]}, "run_times": {"this_property": ["Our DFT code, r²SCAN DFPT permittivity and Born charges with their ground state (13 atoms, 60 k-points, further k-points of its own for the field's response): 29 s on 4 vCPUs (Intel Xeon Platinum 8375C).", "Our DFT code, RPA@r²SCAN dielectric matrix at one q-point with its ground state (13 atoms, 4 k-points, 667 empty bands, 150 eV screening cutoff): 12 s on 16 vCPUs (Intel Xeon).", "Our DFT code, DD-RSH-CAM single point (13 atoms, 32 k-points): 19 s on 16 vCPUs (AMD EPYC).", "Our DFT code, DD-RSH-CAM's screened stand-in single point with band energies (13 atoms, 32 k-points, bands at 7 k-points): 75 s on 16 vCPUs (AMD EPYC).", "Our DFT code, r²SCAN single point (13 atoms, 60 k-points): 7 s on 4 vCPUs (Intel Xeon 6975P-C).", "Our DFT code, HSE06 single point with band energies (13 atoms, 32 k-points, bands at 7 k-points): 51 s on 16 vCPUs (AMD EPYC).", "Our DFT code, r²SCAN single point with band energies (13 atoms, 135 k-points, bands at 4 k-points): 11 s on 4 vCPUs (AMD EPYC).", "Our DFT code, r²SCAN DFPT Γ-point phonons, permittivity and Born charges with their ground state (13 atoms, 60 k-points, further k-points of its own for the field's response): 38 s on 4 vCPUs (AMD EPYC 9R45).", "pydefect, finite-size charge corrections, 28 runs: 2 to 3 s each on 4 vCPUs, summing to 64 s.", "Its runs, timed or not, include those on the perfect crystal, and the semilocal search for the defect's structures."]}}